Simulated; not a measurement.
{"series": "Core levels after adsorption of EtSH on monoclinic HfO₂(001)", "what_changes": "how the surface is ended", "about": "These values are gathered from the members' own records, and the series may have further members that aren't given here. A pair of members is compared in the methods that have both. The methods disagree on it if two put it in opposite orders, each by more than any stated margin, and it's otherwise too close to tell if one is within that margin. Signs are counted likewise. A percentage is null where the mean size is within the margin. Agreement between methods doesn't show that they're right.", "quantities": [{"quantity": "S 2p3/2 binding energy from the clean face's vacuum level, in eV", "methods_and_checks": ["Plane-wave PAW DFT in VASP 6.6.1, as the difference of total energies with and without a core hole, corrected on a surface for the hole's periodic images. Each functional takes the same structure, which r²SCAN+rVV10 in our DFT code relaxed, mostly from a learned potential's proposal. Each element's binding energies are tied to one measured line, so the functionals' agreement on their size shows little, and it's their changes between members that test them. The runs have a frozen core, and on our test molecules r²SCAN's 2p shifts of Al, Si, P and S were on average 6 to 7% larger than all-electron PySCF's, by up to 0.6 eV, and some metals' were off by as large a share or more. A small shift whose initial- and final-state parts nearly cancel can be off by a larger one. A member with unlike atoms of an element gives the sort that its note names. Unless the quantity names an element, that atom can be of another element from one member to the next, as the one that binds comes first. Outside metals each face has its own zero, its vacuum level, so a change of binding energy between faces includes that of their potentials, and spectra wouldn't show it as it stands. Members can differ in their site and coverage, and their own records have the known errors."], "members": [{"member": "bare monoclinic HfO₂(001)", "note": "2p3/2 of S in EtSH, bonded to H and C, and to Hf of the surface; its sort is unchecked against measurements", "r²SCAN": 169.12, "HSE06": 169.2, "PBEsol": 169.09}, {"member": "fluorinated monoclinic HfO₂(001), with 7.6 bridging F per nm²", "note": "2p3/2 of S in EtSH, bonded to H and C, and to Hf of the surface; its sort is unchecked against measurements", "r²SCAN": 169.14, "HSE06": 169.23, "PBEsol": 169.12}, {"member": "aminated monoclinic HfO₂(001), with 3.8 bridging NH₂ and 3.8 bridging OH per nm²", "note": "2p3/2 of S in EtSH, bonded to H and C, and to Hf of the surface; its sort is unchecked against measurements", "r²SCAN": 168.58, "HSE06": 168.63, "PBEsol": 168.54}, {"member": "hydroxylated monoclinic HfO₂(001), with 7.6 bridging OH per nm²", "note": "2p3/2 of S in EtSH, bonded to H and C, and to Hf of the surface; its sort is unchecked against measurements", "r²SCAN": 169.0, "HSE06": 169.06, "PBEsol": 168.97}], "agreement": {"margin": 0.1, "all methods": {"on_each_member's_sign": {"agree": 4, "disagree": 0}, "on_each_pair's_order": {"agree": 5, "disagree": 0, "too_close_to_tell": 1}}, "HSE06 against r²SCAN": {"on_each_member's_sign": {"agree": 4, "disagree": 0}, "on_each_pair's_order": {"agree": 5, "disagree": 0, "too_close_to_tell": 1}, "mean_difference": 0.07, "mean_absolute_difference_as_percent_of_the_mean_size": 0.0, "mean_absolute_difference_in_changes_between_members_as_percent_of_their_mean_size": 7.8}, "PBEsol against r²SCAN": {"on_each_member's_sign": {"agree": 4, "disagree": 0}, "on_each_pair's_order": {"agree": 5, "disagree": 0, "too_close_to_tell": 1}, "mean_difference": -0.03, "mean_absolute_difference_as_percent_of_the_mean_size": 0.0, "mean_absolute_difference_in_changes_between_members_as_percent_of_their_mean_size": 3.3}}}, {"quantity": "shift from free EtSH's S bonded to H and C, in eV", "methods_and_checks": ["Plane-wave PAW DFT in VASP 6.6.1, as the difference of total energies with and without a core hole, corrected on a surface for the hole's periodic images. Each functional takes the same structure, which r²SCAN+rVV10 in our DFT code relaxed, mostly from a learned potential's proposal. Each element's binding energies are tied to one measured line, so the functionals' agreement on their size shows little, and it's their changes between members that test them. The runs have a frozen core, and on our test molecules r²SCAN's 2p shifts of Al, Si, P and S were on average 6 to 7% larger than all-electron PySCF's, by up to 0.6 eV, and some metals' were off by as large a share or more. A small shift whose initial- and final-state parts nearly cancel can be off by a larger one. A member with unlike atoms of an element gives the sort that its note names. Unless the quantity names an element, that atom can be of another element from one member to the next, as the one that binds comes first. Outside metals each face has its own zero, its vacuum level, so a change of binding energy between faces includes that of their potentials, and spectra wouldn't show it as it stands. Members can differ in their site and coverage, and their own records have the known errors."], "members": [{"member": "bare monoclinic HfO₂(001)", "note": "2p3/2 of S in EtSH, bonded to H and C, and to Hf of the surface; counted from free EtSH's S bonded to H and C; its sort is unchecked against measurements", "r²SCAN": -0.06, "HSE06": 0.0, "PBEsol": -0.13}, {"member": "fluorinated monoclinic HfO₂(001), with 7.6 bridging F per nm²", "note": "2p3/2 of S in EtSH, bonded to H and C, and to Hf of the surface; counted from free EtSH's S bonded to H and C; its sort is unchecked against measurements", "r²SCAN": -0.03, "HSE06": 0.03, "PBEsol": -0.1}, {"member": "aminated monoclinic HfO₂(001), with 3.8 bridging NH₂ and 3.8 bridging OH per nm²", "note": "2p3/2 of S in EtSH, bonded to H and C, and to Hf of the surface; counted from free EtSH's S bonded to H and C; its sort is unchecked against measurements", "r²SCAN": -0.59, "HSE06": -0.56, "PBEsol": -0.68}, {"member": "hydroxylated monoclinic HfO₂(001), with 7.6 bridging OH per nm²", "note": "2p3/2 of S in EtSH, bonded to H and C, and to Hf of the surface; counted from free EtSH's S bonded to H and C; its sort is unchecked against measurements", "r²SCAN": -0.17, "HSE06": -0.13, "PBEsol": -0.25}], "agreement": {"margin": 0.1, "all methods": {"on_each_member's_sign": {"agree": 2, "disagree": 0, "too_close_to_tell": 2}, "on_each_pair's_order": {"agree": 5, "disagree": 0, "too_close_to_tell": 1}}, "HSE06 against r²SCAN": {"on_each_member's_sign": {"agree": 2, "disagree": 0, "too_close_to_tell": 2}, "on_each_pair's_order": {"agree": 5, "disagree": 0, "too_close_to_tell": 1}, "mean_difference": 0.0475, "mean_absolute_difference_as_percent_of_the_mean_size": 22.4, "mean_absolute_difference_in_changes_between_members_as_percent_of_their_mean_size": 6.1}, "PBEsol against r²SCAN": {"on_each_member's_sign": {"agree": 2, "disagree": 0, "too_close_to_tell": 2}, "on_each_pair's_order": {"agree": 5, "disagree": 0, "too_close_to_tell": 1}, "mean_difference": -0.0775, "mean_absolute_difference_as_percent_of_the_mean_size": 36.5, "mean_absolute_difference_in_changes_between_members_as_percent_of_their_mean_size": 3.9}}}, {"quantity": "C 1s binding energy from the clean face's vacuum level, in eV", "methods_and_checks": ["Plane-wave PAW DFT in VASP 6.6.1, as the difference of total energies with and without a core hole, corrected on a surface for the hole's periodic images. Each functional takes the same structure, which r²SCAN+rVV10 in our DFT code relaxed, mostly from a learned potential's proposal. Each element's binding energies are tied to one measured line, so the functionals' agreement on their size shows little, and it's their changes between members that test them. The runs have a frozen core, and on our test molecules r²SCAN's 2p shifts of Al, Si, P and S were on average 6 to 7% larger than all-electron PySCF's, by up to 0.6 eV, and some metals' were off by as large a share or more. A small shift whose initial- and final-state parts nearly cancel can be off by a larger one. A member with unlike atoms of an element gives the sort that its note names. Unless the quantity names an element, that atom can be of another element from one member to the next, as the one that binds comes first. Outside metals each face has its own zero, its vacuum level, so a change of binding energy between faces includes that of their potentials, and spectra wouldn't show it as it stands. Members can differ in their site and coverage, and their own records have the known errors."], "members": [{"member": "bare monoclinic HfO₂(001)", "note": "1s of C in EtSH, bonded to 2 H, C and S; its sort is unchecked against measurements", "r²SCAN": 291.0, "HSE06": 291.07, "PBEsol": 290.97}, {"member": "fluorinated monoclinic HfO₂(001), with 7.6 bridging F per nm²", "note": "1s of C in EtSH, bonded to 2 H, C and S; its sort is unchecked against measurements", "r²SCAN": 291.21, "HSE06": 291.27, "PBEsol": 291.17}, {"member": "aminated monoclinic HfO₂(001), with 3.8 bridging NH₂ and 3.8 bridging OH per nm²", "note": "1s of C in EtSH, bonded to 2 H, C and S; its sort is unchecked against measurements", "r²SCAN": 290.67, "HSE06": 290.74, "PBEsol": 290.62}, {"member": "hydroxylated monoclinic HfO₂(001), with 7.6 bridging OH per nm²", "note": "1s of C in EtSH, bonded to 2 H, C and S; its sort is unchecked against measurements", "r²SCAN": 290.88, "HSE06": 290.96, "PBEsol": 290.85}], "agreement": {"margin": 0.1, "all methods": {"on_each_member's_sign": {"agree": 4, "disagree": 0}, "on_each_pair's_order": {"agree": 6, "disagree": 0}}, "HSE06 against r²SCAN": {"on_each_member's_sign": {"agree": 4, "disagree": 0}, "on_each_pair's_order": {"agree": 6, "disagree": 0}, "mean_difference": 0.07, "mean_absolute_difference_as_percent_of_the_mean_size": 0.0, "mean_absolute_difference_in_changes_between_members_as_percent_of_their_mean_size": 3.4}, "PBEsol against r²SCAN": {"on_each_member's_sign": {"agree": 4, "disagree": 0}, "on_each_pair's_order": {"agree": 6, "disagree": 0}, "mean_difference": -0.0375, "mean_absolute_difference_as_percent_of_the_mean_size": 0.0, "mean_absolute_difference_in_changes_between_members_as_percent_of_their_mean_size": 4.0}}}, {"quantity": "shift from free EtSH's C bonded to 2 H, C and S, in eV", "methods_and_checks": ["Plane-wave PAW DFT in VASP 6.6.1, as the difference of total energies with and without a core hole, corrected on a surface for the hole's periodic images. Each functional takes the same structure, which r²SCAN+rVV10 in our DFT code relaxed, mostly from a learned potential's proposal. Each element's binding energies are tied to one measured line, so the functionals' agreement on their size shows little, and it's their changes between members that test them. The runs have a frozen core, and on our test molecules r²SCAN's 2p shifts of Al, Si, P and S were on average 6 to 7% larger than all-electron PySCF's, by up to 0.6 eV, and some metals' were off by as large a share or more. A small shift whose initial- and final-state parts nearly cancel can be off by a larger one. A member with unlike atoms of an element gives the sort that its note names. Unless the quantity names an element, that atom can be of another element from one member to the next, as the one that binds comes first. Outside metals each face has its own zero, its vacuum level, so a change of binding energy between faces includes that of their potentials, and spectra wouldn't show it as it stands. Members can differ in their site and coverage, and their own records have the known errors."], "members": [{"member": "bare monoclinic HfO₂(001)", "note": "1s of C in EtSH, bonded to 2 H, C and S; counted from free EtSH's C bonded to 2 H, C and S; its sort is unchecked against measurements", "r²SCAN": -0.54, "HSE06": -0.48, "PBEsol": -0.61}, {"member": "fluorinated monoclinic HfO₂(001), with 7.6 bridging F per nm²", "note": "1s of C in EtSH, bonded to 2 H, C and S; counted from free EtSH's C bonded to 2 H, C and S; its sort is unchecked against measurements", "r²SCAN": -0.33, "HSE06": -0.28, "PBEsol": -0.41}, {"member": "aminated monoclinic HfO₂(001), with 3.8 bridging NH₂ and 3.8 bridging OH per nm²", "note": "1s of C in EtSH, bonded to 2 H, C and S; counted from free EtSH's C bonded to 2 H, C and S; its sort is unchecked against measurements", "r²SCAN": -0.87, "HSE06": -0.82, "PBEsol": -0.96}, {"member": "hydroxylated monoclinic HfO₂(001), with 7.6 bridging OH per nm²", "note": "1s of C in EtSH, bonded to 2 H, C and S; counted from free EtSH's C bonded to 2 H, C and S; its sort is unchecked against measurements", "r²SCAN": -0.65, "HSE06": -0.59, "PBEsol": -0.74}], "agreement": {"margin": 0.1, "all methods": {"on_each_member's_sign": {"agree": 4, "disagree": 0}, "on_each_pair's_order": {"agree": 6, "disagree": 0}}, "HSE06 against r²SCAN": {"on_each_member's_sign": {"agree": 4, "disagree": 0}, "on_each_pair's_order": {"agree": 6, "disagree": 0}, "mean_difference": 0.055, "mean_absolute_difference_as_percent_of_the_mean_size": 9.2, "mean_absolute_difference_in_changes_between_members_as_percent_of_their_mean_size": 2.3}, "PBEsol against r²SCAN": {"on_each_member's_sign": {"agree": 4, "disagree": 0}, "on_each_pair's_order": {"agree": 6, "disagree": 0}, "mean_difference": -0.0825, "mean_absolute_difference_as_percent_of_the_mean_size": 13.8, "mean_absolute_difference_in_changes_between_members_as_percent_of_their_mean_size": 4.0}}}, {"quantity": "shift from free EtSH's C bonded to 3 H and C, in eV", "methods_and_checks": ["Plane-wave PAW DFT in VASP 6.6.1, as the difference of total energies with and without a core hole, corrected on a surface for the hole's periodic images. Each functional takes the same structure, which r²SCAN+rVV10 in our DFT code relaxed, mostly from a learned potential's proposal. Each element's binding energies are tied to one measured line, so the functionals' agreement on their size shows little, and it's their changes between members that test them. The runs have a frozen core, and on our test molecules r²SCAN's 2p shifts of Al, Si, P and S were on average 6 to 7% larger than all-electron PySCF's, by up to 0.6 eV, and some metals' were off by as large a share or more. A small shift whose initial- and final-state parts nearly cancel can be off by a larger one. A member with unlike atoms of an element gives the sort that its note names. Unless the quantity names an element, that atom can be of another element from one member to the next, as the one that binds comes first. Outside metals each face has its own zero, its vacuum level, so a change of binding energy between faces includes that of their potentials, and spectra wouldn't show it as it stands. Members can differ in their site and coverage, and their own records have the known errors."], "members": [{"member": "bare monoclinic HfO₂(001)", "note": "1s of C in EtSH, bonded to 3 H and C; counted from free EtSH's C bonded to 3 H and C; its sort is unchecked against measurements", "r²SCAN": -0.17, "HSE06": -0.14, "PBEsol": -0.23}, {"member": "fluorinated monoclinic HfO₂(001), with 7.6 bridging F per nm²", "note": "1s of C in EtSH, bonded to 3 H and C; counted from free EtSH's C bonded to 3 H and C; its sort is unchecked against measurements", "r²SCAN": -0.18, "HSE06": -0.15, "PBEsol": -0.25}, {"member": "aminated monoclinic HfO₂(001), with 3.8 bridging NH₂ and 3.8 bridging OH per nm²", "note": "1s of C in EtSH, bonded to 3 H and C; counted from free EtSH's C bonded to 3 H and C; its sort is unchecked against measurements", "r²SCAN": -0.68, "HSE06": -0.66, "PBEsol": -0.77}, {"member": "hydroxylated monoclinic HfO₂(001), with 7.6 bridging OH per nm²", "note": "1s of C in EtSH, bonded to 3 H and C; counted from free EtSH's C bonded to 3 H and C; its sort is unchecked against measurements", "r²SCAN": -0.48, "HSE06": -0.45, "PBEsol": -0.56}], "agreement": {"margin": 0.1, "all methods": {"on_each_member's_sign": {"agree": 4, "disagree": 0}, "on_each_pair's_order": {"agree": 5, "disagree": 0, "too_close_to_tell": 1}}, "HSE06 against r²SCAN": {"on_each_member's_sign": {"agree": 4, "disagree": 0}, "on_each_pair's_order": {"agree": 5, "disagree": 0, "too_close_to_tell": 1}, "mean_difference": 0.0275, "mean_absolute_difference_as_percent_of_the_mean_size": 7.3, "mean_absolute_difference_in_changes_between_members_as_percent_of_their_mean_size": 1.6}, "PBEsol against r²SCAN": {"on_each_member's_sign": {"agree": 4, "disagree": 0}, "on_each_pair's_order": {"agree": 5, "disagree": 0, "too_close_to_tell": 1}, "mean_difference": -0.075, "mean_absolute_difference_as_percent_of_the_mean_size": 19.9, "mean_absolute_difference_in_changes_between_members_as_percent_of_their_mean_size": 5.5}}}, {"quantity": "shift from the substrate's own line, of a surface atom that the species has changed, in eV", "methods_and_checks": ["Plane-wave PAW DFT in VASP 6.6.1, as the difference of total energies with and without a core hole, corrected on a surface for the hole's periodic images. Each functional takes the same structure, which r²SCAN+rVV10 in our DFT code relaxed, mostly from a learned potential's proposal. Each element's binding energies are tied to one measured line, so the functionals' agreement on their size shows little, and it's their changes between members that test them. The runs have a frozen core, and on our test molecules r²SCAN's 2p shifts of Al, Si, P and S were on average 6 to 7% larger than all-electron PySCF's, by up to 0.6 eV, and some metals' were off by as large a share or more. A small shift whose initial- and final-state parts nearly cancel can be off by a larger one. A member with unlike atoms of an element gives the sort that its note names. Unless the quantity names an element, that atom can be of another element from one member to the next, as the one that binds comes first. Outside metals each face has its own zero, its vacuum level, so a change of binding energy between faces includes that of their potentials, and spectra wouldn't show it as it stands. Members can differ in their site and coverage, and their own records have the known errors."], "members": [{"member": "bare monoclinic HfO₂(001)", "note": "4f7/2 of surface Hf bonded to 5 O, and to S of the species; its sort is unchecked against measurements", "r²SCAN": -0.07, "HSE06": -0.06, "PBEsol": -0.06}, {"member": "fluorinated monoclinic HfO₂(001), with 7.6 bridging F per nm²", "note": "4f7/2 of surface Hf bonded to 4 O and 2 F, and to S of the species; its sort is unchecked against measurements", "r²SCAN": -0.03, "HSE06": -0.02, "PBEsol": -0.02}, {"member": "aminated monoclinic HfO₂(001), with 3.8 bridging NH₂ and 3.8 bridging OH per nm²", "note": "4f7/2 of surface Hf bonded to 5 O and N, and to S of the species; its sort is unchecked against measurements", "r²SCAN": -0.2, "HSE06": -0.2, "PBEsol": -0.19}, {"member": "hydroxylated monoclinic HfO₂(001), with 7.6 bridging OH per nm²", "note": "4f7/2 of surface Hf bonded to 6 O, and to S of the species; its sort is unchecked against measurements", "r²SCAN": -0.06, "HSE06": -0.05, "PBEsol": -0.05}], "agreement": {"margin": 0.1, "all methods": {"on_each_member's_sign": {"agree": 1, "disagree": 0, "too_close_to_tell": 3}, "on_each_pair's_order": {"agree": 3, "disagree": 0, "too_close_to_tell": 3}}, "HSE06 against r²SCAN": {"on_each_member's_sign": {"agree": 1, "disagree": 0, "too_close_to_tell": 3}, "on_each_pair's_order": {"agree": 3, "disagree": 0, "too_close_to_tell": 3}, "mean_difference": 0.0075, "mean_absolute_difference_as_percent_of_the_mean_size": null, "mean_absolute_difference_in_changes_between_members_as_percent_of_their_mean_size": null}, "PBEsol against r²SCAN": {"on_each_member's_sign": {"agree": 1, "disagree": 0, "too_close_to_tell": 3}, "on_each_pair's_order": {"agree": 3, "disagree": 0, "too_close_to_tell": 3}, "mean_difference": 0.01, "mean_absolute_difference_as_percent_of_the_mean_size": null, "mean_absolute_difference_in_changes_between_members_as_percent_of_their_mean_size": null}}}]}